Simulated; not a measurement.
{"formula": "Ti3Al", "space_group": "Pmmn", "property": "altermagnetism and spin splitting", "method": {"name": "r²SCAN", "program": "our DFT code", "known_error": "Its classing of a given order agreed with a second analysis for all 137 antiferromagnets in our tests, so it is as sure as the calculated order and structure."}, "caution": "The crystal's structure or ground state is in some doubt; see the notes after the results.", "values": {"is_altermagnet": false, "largest_spin_moment_within_a_sphere_μB": 0.38}, "structure": {"origin_choice": 2, "cell": {"a": 4.642, "b": 5.589, "c": 5.149}, "sites": [["Ti", "2a", 0.25, 0.25, 0.1387], ["Ti", "4e", 0.25, 0.0024, 0.6524], ["Al", "2b", 0.25, 0.75, 0.1644]], "relaxed_in": "r²SCAN", "starting_structure": "a calculated one from the Open Quantum Materials Database"}, "ground_state": {"method": "r²SCAN", "program": "our DFT code", "energy_above_hull_meV_per_atom": 13, "magnetic_order": "antiferromagnetic"}, "repeats": [{"of": "an analysis of altermagnetism", "report": ["VASP calculated it again in r²SCAN, from its magnetic order and with no atom moved. The largest moment in an atom's sphere is 0.40 μB, where it was 0.38.", "Spin symmetry: it isn't an altermagnet, since an inversion takes one spin's atoms to the other's, which makes the two spins' bands the same at every k-point. None of the orders that the ground state searched is one.", "VASP made no search of its own for magnetic orders."], "run_times": {"this_calculation": ["VASP, r²SCAN single point (8 atoms, 36 k-points, spin-polarised, light settings): 2.0 min on 4 vCPUs (Intel Xeon).", "VASP, r²SCAN single point (8 atoms, 336 k-points, spin-polarised): 6.4 min on 16 vCPUs (Intel Xeon).", "Together these used 1.8 vCPU-hours."]}}], "notes_on_the_results": {"notes": ["In the calculated order, spins are parallel out to 2.77 Å, and opposed in all of the Ti2–Ti2 pairs at 2.80 Å and in none at 2.82 Å. An element's sites are numbered as they come in the structure. The real crystal's pattern can be another.", "It isn't an altermagnet, since an inversion takes one spin's atoms to the other's, which makes the two spins' bands the same at every k-point. None of the orders that were searched is one.", "The remaining notes are on the crystal's structure and ground state.", "The crystal lies 13 meV per atom above another structure of this formula, one from the Materials Project in space group P6_3/mmc.", "DFT often gives a metal weak moments that the real one lacks, so this one's may not be real."]}}